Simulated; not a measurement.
{"formula": "NiTaO(PO4)2", "space_group": "Pnma", "property": "refractive index and optical absorption", "method": {"name": "r²SCAN+U by independent particles, moved to HSE06's gap, without excitons, local fields, phonons or spin–orbit coupling", "program": "dft", "known_error": "We have no test on magnets, and in our tests on 54 other crystals with direct gaps over 1.2 eV, it missed the refractive index measured below the gap by 3% on average."}, "notes": ["HSE06 can hold up moments and open a false gap in a compound that is really a metal, as many with one d electron or a mixed valence are.", "The onsets share the error of HSE06's gap. In our tests on 44 magnetic insulators of 3d metals, HSE06 missed the measured gap, mostly an edge of absorption, by 0.7 eV on average, and was usually too wide.", "The remaining notes are on the crystal's structure and ground state.", "In our tests on oxides, the gap in r²SCAN with a U missed measured ones by 0.5 eV on average, and was about as often too wide as too narrow.", "r²SCAN+U can choose the wrong magnetic order, or give one to a crystal that really has none."], "caution": "Some of these results are doubtful; see the notes after them.", "structure": {"cell": {"a": 14.228, "b": 6.384, "c": 7.691}, "sites": [["Ni", "4a", 0, 0, 0], ["Ta", "4c", 0.1237, 0.25, 0.3491], ["P", "4c", 0.3154, 0.25, 0.3746], ["P", "4c", 0.4388, 0.25, 0.8469], ["O", "4c", 0.0211, 0.25, 0.5254], ["O", "4c", 0.0581, 0.25, 0.1462], ["O", "4c", 0.2454, 0.25, 0.5257], ["O", "4c", 0.247, 0.25, 0.2172], ["O", "4c", 0.4731, 0.25, 0.6594], ["O", "8d", 0.1223, 0.5564, 0.3784], ["O", "8d", 0.1168, 0.563, 0.8687]], "relaxed_in": "r²SCAN+U (U = 2.4 eV on Ni)", "starting_structure": "a calculated one from the Materials Project"}, "values": {"refractive_index_at_long_wavelengths": 1.91, "electronic_permittivity": 3.63, "refractive_index_at_589_nm": 1.95, "refractive_index_at_589_nm_by_polarisation": {"along a": 1.81, "along b": 2.25, "along c": 1.81}, "birefringence_at_long_wavelengths": 0.25, "birefringence_at_589_nm": 0.445, "abbe_number": null, "onset_of_direct_absorption_at_1_per_μm_eV": 1.35, "onset_above_band_gap_eV": 0.0, "onset_of_direct_absorption_at_10_per_μm_eV": 2.43, "direct_absorption_at_589_nm_per_μm": 9.1, "efficiency_of_an_ideal_solar_cell_0.5_μm_thick_by_direct_absorption_percent": 29.7}, "ground_state": {"method": "r²SCAN+U", "program": "dft", "energy_above_hull_meV_per_atom": 129, "magnetic_order": "antiferromagnetic", "kind_of_order_is_decided_in_this_method": false}, "notes_on_the_results": {"notes": ["Every transition is moved up by 1.01 eV, which makes the least direct gap 1.35 eV, as in HSE06. That is also its band gap.", "The transition across r²SCAN+U's least direct gap, at Γ, is forbidden or nearly so: its Kane energy 2|p|²/m is under 0.01 eV. No transition at that point up to 3.0 eV higher has a mean Kane energy of 1 eV.", "Some polarisation reaches 1 per μm at 1.35 eV, and at 1.73 eV all of them do, a spread of 0.37 eV. By axis, it is first reached at 1.35 eV along a, 1.52 eV along b and 1.73 eV along c. In between, the strongest absorption falls back to 0.61 per μm, at 1.48 eV.", "Up to 8 eV, the mean ε₂, smoothed by 0.1 eV, has peaks of 1.7 at 2.6 eV, 3.3 at 6.9 eV and 2.6 at 7.5 eV.", "Light of 589 nm lies above the direct gap, so the index there is the real part of a complex one, which we haven't tested and which can change fast with the wavelength. The mean index doesn't rise from 656 nm to 486, where it is 1.93 and 1.84, so it has no Abbe number.", "Sunlight (AM1.5G) offers 34.5 mA/cm² above the band gap of 1.35 eV, of which a film 500 nm thick on a mirror, with no reflection at its front, absorbs 30.6. With only the radiative loss of a perfect absorber with that gap, a film's efficiency would be 29.7%. That is as uncertain as the absorption near the edge.", "The shift exceeds the gap that it corrects, so the strength of the absorption near the edge is uncertain. Where that absorption is strong, the index is uncertain too, even at long wavelengths. In a magnet one shift for all transitions is crude, and those within an ion's own shell, which colour many such crystals, are missing.", "The remaining notes are on the crystal's structure and ground state.", "The magnetic order is undecided, since the lowest states are too close to rank with confidence.", "The gap depends on the order: in r²SCAN+U and on the same k-points, another state, with a net moment of 3.0 μB per formula unit, has a gap that is 0.05 eV narrower.", "The ground state's band edges weren't searched for again with spin–orbit coupling, so its gap with that may be too wide."]}, "run_times": {"this_property": ["HSE06 single point with band energies (52 atoms, 18 k-points, bands at 10 k-points, spin-polarised): 3.3 min on 32 vCPUs (Intel Xeon).", "r²SCAN+U single point with independent-particle optics (52 atoms, 60 k-points, 30-point k-mesh for the optics, 381 bands, k·p interpolation between the k-points, spin-polarised): 3.1 min on 16 vCPUs (Intel Xeon).", "r²SCAN+U single point with independent-particle optics (52 atoms, 60 k-points, 1 k-point for the optics, 99 empty bands, spin-polarised): 5.1 min on 16 vCPUs (Intel Xeon).", "Together these used 4.0 vCPU-hours."]}}